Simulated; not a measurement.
{"formula": "C14H10Cl2Cu2N4", "space_group": "P2_1/c", "property": "orbital make-up of the electronic states", "method": {"name": "r²SCAN+rVV10, with Löwdin's projections of the states", "program": "our DFT code", "known_error": "In our tests on 61 crystals, our DFT code and VASP agreed within 0.05 eV on a centre and 1 point on a share nine times in ten, but another choice of orbitals often changes a share by 10 to 60% of itself, and typically moves a centre by 0.1 eV, or by 0.3 for an early metal's d and 0.7 for a metal's p."}, "notes": ["Our DFT code projects the states on free atoms' orbitals, made orthogonal by Löwdin's method, and our own script averages over energy, so counts and shares are approximate.", "A shell's centre is the mean energy of the middle 80% of its filled states, over all its element's atoms, and its marks are the means around their 10% and 90% points. Its count includes its share of the bonds, so a formally empty shell has one too.", "Energies are from the valence-band top, and states are counted down to −12 eV. A shell may have gaps between its marks, so its centre is a mean and needn't be a level. Weight in a distant band can pull a mark far out, and the centre too.", "The shares of the highest filled and the lowest empty state are means over any states that are degenerate with them. Those within 0.3 eV can differ, since a flatter band nearby can outweigh that state.", "The rest of the states lies in shells that aren't named, such as most elements' outer s, or in no orbital, as between the atoms. Most metals' empty p shells aren't projected on, so their neighbours' counts and shares take in part of that weight.", "The remaining notes are on the crystal's structure and ground state.", "r²SCAN binds monovalent Cu in halides too weakly against divalent Cu and the metal, by 0.3 to 0.5 eV for each Cu atom in our tests against measurement. So it makes the real CuCl, CuBr and CuI unstable, and halides with less Cu too stable.", "r²SCAN+rVV10 puts Cu's and Ag's filled d levels too high, so such a compound's gap is typically 0.6 to 1.1 eV too narrow, and can close."], "caution": "Some of these results are doubtful; see the notes after them.", "structure": {"cell": {"a": 6.924, "b": 17.883, "c": 6.531, "beta": 122.28}, "sites": [["Cu", "4e", 0.217, 0.2346, 0.1232], ["C", "4e", 0.0318, 0.6008, 0.633], ["C", "4e", 0.1014, 0.6459, 0.0533], ["C", "4e", 0.1684, 0.5567, 0.8327], ["C", "4e", 0.2113, 0.5799, 0.0571], ["C", "4e", 0.3596, 0.5395, 0.2829], ["C", "4e", 0.4016, 0.037, 0.7801], ["C", "4e", 0.4615, 0.5761, 0.5073], ["N", "4e", 0.0676, 0.1641, 0.8595], ["N", "4e", -0.035, 0.6854, 0.8546], ["H", "4e", -0.0009, 0.5869, 0.4556], ["H", "4e", 0.1194, 0.6689, 0.2163], ["H", "4e", 0.2481, -0.0073, 0.3138], ["H", "4e", 0.3245, 0.0678, 0.6113], ["H", "4e", 0.441, 0.6359, 0.5183], ["Cl", "4e", 0.4539, 0.2006, 0.5195]], "relaxed_in": "r²SCAN+rVV10", "starting_structure": "a measured one from the Crystallography Open Database"}, "values": {"filled_shells": {"Cu 3d": {"electrons_per_atom": 9.6, "centre_eV": -0.93, "lower_mark_eV": -3.5, "upper_mark_eV": -0.1}, "C 2p": {"electrons_per_atom": 2.6, "centre_eV": -6.19, "lower_mark_eV": -10.1, "upper_mark_eV": -2.7}, "N 2p": {"electrons_per_atom": 3.1, "centre_eV": -5.96, "lower_mark_eV": -9.3, "upper_mark_eV": -2.6}, "H 1s": {"electrons_per_atom": 0.7, "centre_eV": -7.24, "lower_mark_eV": -10.2, "upper_mark_eV": -4.6}, "Cl 3p": {"electrons_per_atom": 5.7, "centre_eV": -2.92, "lower_mark_eV": -4.0, "upper_mark_eV": -0.4}}, "shares_within_0.3_eV_of_the_valence_band_top_percent": {"Cu 3d": 69, "Cl 3p": 17, "N 2p": 6, "C 2p": 3, "the rest": 4}, "shares_within_0.3_eV_of_the_conduction_band_bottom_percent": {"C 2p": 55, "N 2p": 29, "Cu 3d": 11, "Cl 3p": 1, "the rest": 3}, "shares_of_the_highest_filled_state_percent": {"Cu 3d": 69, "Cl 3p": 16, "N 2p": 7, "C 2p": 3, "the rest": 5}, "shares_of_the_lowest_empty_state_percent": {"C 2p": 55, "N 2p": 29, "Cu 3d": 12, "Cl 3p": 1, "the rest": 3}}, "ground_state": {"method": "r²SCAN+rVV10", "program": "our DFT code", "energy_above_hull_meV_per_atom": 289, "magnetic_order": "none"}, "notes_on_the_results": {"notes": ["What a shell has below the lowest energy that is counted, as in the 2s bands of N, O and F, is left out, so its count can be short. That limit may run through a band here, so the marks and centres of C 2p and H 1s may depend on it.", "The remaining notes are on the crystal's structure and ground state.", "The crystal's relaxation moved far from the starting structure.", "Its volume ends 6% smaller than in the measured structure from which it began. The calculation leaves out thermal and zero-point expansion."]}, "run_times": {"this_property": ["Our DFT code, r²SCAN+rVV10 single point with density of states (64 atoms, 75 k-points, 400-point k-mesh for the density of states): 3.5 min on 16 vCPUs (AMD EPYC)."]}}